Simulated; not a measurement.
{"formula": "Rb2NpNb3O12", "space_group": "R-3m", "property": "relaxed structure and formation energy", "method": {"name": "r²SCAN", "program": "dft", "known_error": "On compounds of Pa to Cm in our tests, with or without rVV10, it missed over 50 measured formation enthalpies by 0.07 to 0.08 eV per atom and 147 volumes by 2.2% on average."}, "notes": ["A learned potential took the relaxation's first steps, and DFT finished it. No distortion of lower symmetry was looked for, except any that an order of spins or orbitals brings, so the crystal may be unstable against one.", "The values with spin–orbit coupling rest on a further run, with no atom moved. All the others leave it out. With Pa to Cm we haven't tested the coupling's effect on the formation energy against measurement, and it can differ much between functionals and between programs.", "The hull is built from a list of measured and predicted phases of these elements, in the same method. Most of those were relaxed by a learned potential and then loosely by DFT, which in a few left the potential's cell as it was.", "In our tests the cohesive energies of 22 transition metals missed by 0.4 eV per atom on average, and a compound carries its elements' errors in proportion.", "In our tests the cohesive energies of Th to Cm missed by up to 1 eV per atom.", "A label such as O1 counts that element's sites, in the structure's order.", "The formation energy is relative to bcc Rb, α-Np, bcc Nb and O₂ molecules.", "Our list of phases has no other structure of this formula, so none was compared.", "Neptunium has no stable isotope, so this crystal is radioactive.", "Where empty 5f levels set the gap, that in r²SCAN can be far narrower than a hybrid functional's, and we haven't tested it against measurement.", "With spin–orbit coupling a gap in r²SCAN is usually too narrow, so it needn't be nearer the real one than the gap without."], "structure": {"cell": {"a": 7.391, "c": 18.79}, "sites": [["Rb", "6c", 0, 0, 0.3929], ["Np", "3a", 0, 0, 0], ["Nb", "9d", 0.5, 0, 0.5], ["O", "18h", 0.1253, 0.8747, 0.1848], ["O", "18h", 0.1277, 0.8723, 0.9382]], "relaxed_in": "r²SCAN", "before_relaxation": {"source": "a calculated one from the Alexandria database", "space_group": "R-3m", "cell": {"a": 7.505, "c": 19.002}, "sites": [["Rb", "6c", 0, 0, 0.3906], ["Np", "3a", 0, 0, 0], ["Nb", "9d", 0.5, 0, 0.5], ["O", "18h", 0.1251, 0.8749, 0.1853], ["O", "18h", 0.1266, 0.8734, 0.9382]]}}, "values": {"formation_energy_eV_per_atom": -2.733, "energy_above_hull_meV_per_atom": 49, "cohesive_energy_eV_per_atom": 6.02, "band_gap_eV": 0.98, "gap_is_direct": true, "least_direct_gap_eV": 0.98, "density_g_per_cm3": 4.92, "volume_Å3_per_atom": 16.46, "magnetic_order": "none", "formation_energy_with_spin_orbit_eV_per_atom": -2.757, "band_gap_with_spin_orbit_eV": 0.81, "least_direct_gap_with_spin_orbit_eV": 0.81, "dimensions_of_bonding": 3, "is_polar": false, "nearest_neighbours_Å": {"Nb–O": 1.95, "Np–O": 2.01, "Rb–O": 3.14}, "neighbours": {"Rb": "15 O at 3.14 to 3.73 Å [3 more O at 4.23 Å]", "Np": "6 O at 2.01 Å [NpO₆ octahedron]", "Nb": "6 O (4 at 1.95 and 2 at 2.03 Å) [NbO₆ octahedron]", "O1": "2 Nb at 1.95 Å (142° apart) and 2 Rb at 3.14 and 3.55 Å", "O2": "1 Np at 2.01 Å, 1 Nb at 2.03 Å and 3 Rb (1 at 3.48 and 2 at 3.73 Å)"}, "shortest_distances_of_other_pairs_Å": {"Nb–Nb": 3.7, "Np–Nb": 3.79}, "lowest_mixture_of_other_formulas": [{"formula": "RbNb3O8", "space_group": "Cmcm", "share_of_atoms": 0.667, "formation_energy_eV_per_atom": -2.852, "structure_is_by_analogy": true}, {"formula": "Rb2Np2O7", "space_group": "Imma", "share_of_atoms": 0.306, "formation_energy_eV_per_atom": -2.879, "structure_is_by_analogy": true}, {"formula": "O2", "space_group": "C2/m", "share_of_atoms": 0.028, "formation_energy_eV_per_atom": -0.028, "structure_is_from": "the Materials Project"}], "energy_above_that_mixture_meV_per_atom": 49}, "notes_on_the_results": {"notes": ["Through its 6 O, Np shares corners with 6 Nb. Through its 6 O, Nb shares corners with 2 Np and 4 Nb (Nb–O–Nb 142°). That count leaves out Rb.", "No moments survive from a start with parallel spins.", "The band gap is direct, at the zone-boundary point k = (0, 0, 1.5). The conduction bands are as low at Γ, to within 0.01 eV. Here k is in the reciprocal axes of the conventional cell."]}, "run_times": {"relaxation_and_ground_state": ["The learned potential PET-OMat, first guess at the structure, which DFT may not use (18 atoms): 8 s on 4 vCPUs (Intel Xeon).", "r²SCAN single point, 3 runs (18 atoms): from 12 s (3×3×3 k-mesh) to 36 s (3×3×3 k-mesh, spin-polarised) on 4 vCPUs (Intel Xeon), summing to 65 s.", "r²SCAN single point (18 atoms, 3×3×3 k-mesh, spin-polarised): 40 s on 16 vCPUs (Intel Xeon).", "r²SCAN relaxation (18 atoms, 3×3×3 k-mesh, 5 steps): 43 s on 4 vCPUs (Intel Xeon).", "r²SCAN single point with band energies, 2 runs (18 atoms, 3×3×3 k-mesh): 13 s (bands at 6 k-points) and 26 s (bands at 33 k-points) on 4 vCPUs (Intel Xeon).", "r²SCAN+SOC single point with band energies, 2 runs (18 atoms, 3×3×3 k-mesh): 45 s (bands at 10 k-points) and 4.2 min (with a search for the band edges over many further k-points) on 16 vCPUs (Intel Xeon).", "Together these used 1.7 vCPU-hours."]}}